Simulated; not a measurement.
{"step": "Ni(CH3N(CH3)CH2C(CH3)O)* → Ni* + CH3N(CH3)CH2C(CH3)O*", "face": "NiSi(111)", "about": "Part of a network of reactions for the thermal atomic layer deposition of NiSi on itself. The slab was cut from the crystal at rev-vdW-DF2's lattice (a = 5.156, b = 3.364, c = 5.600 Å), and is 8.2 Å thick, with its lowest 57% of atoms held and Ni and Si outermost. In rev-vdW-DF2 it had the lowest surface energy, by only 1 to 3%, of 39 endings of 9 low-index faces that aren't polar, each in its smallest cell, at chemical potentials midway between those of the film's equilibria with its two neighbouring solids. In rev-vdW-DF2's tests of this slab with Cl, CO and an adatom, a finer k-mesh than the energies' moved an energy of adsorption by up to 0.01 eV (0.8%), a wider cell (where the site was the same) by 0.009 eV (0.7%), and more held layers by 0.03 eV (2.3%), where the percentages are of those energies' mean size.", "method": "Plane-wave PAW DFT in our DFT code. rev-vdW-DF2 made the structures and vibrations, from starts that learned potentials proposed, and r²SCAN+rVV10, optB88-vdW and RPBE are single points on those structures. optB88-vdW is close kin to rev-vdW-DF2, so their agreement shows little, and RPBE has no dispersion, so it binds large fragments too weakly. A star marks what is adsorbed. Each fragment is alone in its cell on a clean face, where a film that grows is crowded and rough. Energies are electronic, with no zero-point energy unless they say so. The slab is Ni42Si48, with its lowest 51 atoms held, in a cell of 1.16 nm² by 25 Å, with a dipole correction. Its k-mesh is 2×2 shifted for structures and 3×3 shifted for energies, which are extrapolated from a Gaussian smearing of 0.2 eV. Each energy had a search for lower electronic states. rev-vdW-DF2's also tested for a magnet, and the other methods have spin only where it found one. Wavenumbers are with the slab held still, so by the reduced mass the stretch of a bond to one of its atoms is too low, by up to about half where that atom is much the lighter. Reactants and products are each at their lowest found, and apart, from runs that aren't among those timed here. Atoms count as bonded within 1.22 times the sum of their covalent radii plus 0.1 Å, and hollows of different stacking aren't told apart.", "search": "The learned potential PET-MAD began 32 scans, and refined the lowest, which it also tried at 24 other places. Another learned potential climbed from 32 copies of the lowest tops. DFT tried 2 of the lowest paths, and a lower one may exist. Moves between sites and conformers are taken to be faster than the step. One calculator jumped between all these structures, which is the likely cause of any warning on its trajectory's energy.", "known_errors": ["Against 15 barriers of small molecules on Ru, Rh, Ir and NiAl, derived from measurements (three are those of functionals that match molecular beams, one of them RPBE), the mean absolute error was 0.41 eV (46% of the mean size) in rev-vdW-DF2, 0.50 (55%) in r²SCAN+rVV10, 0.35 (39%) in optB88-vdW and 0.16 (18%) in RPBE. On average rev-vdW-DF2 put the 7 from the gas 0.56 eV (77%) too low, the 5 splittings on the surface 0.29 eV (31%) too low and the 3 recombinations 0.28 eV (22%) too high. In rev-vdW-DF2, 29 differences between them of over 0.2 eV (0.87 on average) were 58% off, and 86% had the right sign. So rev-vdW-DF2 missed our pass mark (0.2 eV and 25%, with differences under 50% off and 85% right in sign). RPBE met it. Trends between faces are barely tested. No measured case had a halogen, a precursor or a large ligand, or was on Mo or a silicide.", "In all 26 whole reactions that were checked against tabulated enthalpies (of metal halides, carbonyls and RuO₄), all four methods put the way from the gaseous precursor to the film too far uphill, by a mean 1.6 to 1.9 eV a molecule (47% to 57% of the mean size). Their spread doesn't show this error, and how it's shared among the steps is unknown.", "A random 162 steps were searched again on PET-MAD alone, about three times as hard and from another seed. In rev-vdW-DF2 its top was over 0.1 eV lower (about 14% of a typical barrier) in 24, and that much higher in 11. Only 10 of the lower ones were converged saddles that lead to the products, and those were at most 0.5 eV lower.", "As a test of the program alone, VASP made r²SCAN+rVV10 single points on the same structures for 1099 steps of smaller fragments without spin. Its barriers differed from our DFT code's by a mean 0.004 eV (0.6% of their mean size), and by at most 0.03."], "outcome": "The top is a saddle that was converged on DFT's forces, with a negative curvature along its mode. DFT relaxations from its two sides gave the structures before and after it. Those could stop at 0.05 eV/Å, so either may be a shelf and no true minimum.", "top_above_the_reactants_eV": {"rev-vdW-DF2": 0.74, "r²SCAN+rVV10": 0.76, "optB88-vdW": 0.75, "RPBE": 0.8, "range": "0.06 eV, 8% of their mean size (0.02 eV without RPBE)"}, "reaction_energy_eV": {"rev-vdW-DF2": -0.35, "r²SCAN+rVV10": -0.46, "optB88-vdW": -0.3, "RPBE": -0.16, "range": "0.30 eV, 94% of their mean size (0.16 eV without RPBE)", "signs": "agree"}, "rates": {"about": "By transition-state theory, at kT/h over the highest in free energy of the top and the two sides, with no tunnelling, diffusion or count of equivalent paths. Where two fragments meet, a constant is per site, and is to be multiplied by both coverages. The adsorbate's atoms vibrate harmonically on a rigid slab, with imaginary modes and those under 50 cm⁻¹ raised to that, which understates the entropy of what is loosely bound.", "°C": [200, 300, 400], "forward": {"rev-vdW-DF2_zero_point_change_to_the_top_eV": -0.05, "rev-vdW-DF2_prefactor_over_the_top_at_300_°C_per_s": "7.8e+12", "log10_rate_constant_per_s": {"rev-vdW-DF2": [5.4, 6.8, 7.7], "r²SCAN+rVV10": [5.2, 6.6, 7.5], "optB88-vdW": [5.4, 6.7, 7.7], "RPBE": [4.8, 6.3, 7.3], "range": [0.6, 0.5, 0.4], "range_without_RPBE": [0.2, 0.2, 0.2]}}, "backward": {"rev-vdW-DF2_zero_point_change_to_the_top_eV": -0.07, "rev-vdW-DF2_prefactor_over_the_top_at_300_°C_per_s": "1.6e+13", "log10_rate_constant_per_s": {"rev-vdW-DF2": [2.2, 4.2, 5.6], "r²SCAN+rVV10": [0.9, 3.1, 4.6], "optB88-vdW": [2.7, 4.6, 5.9], "RPBE": [3.6, 5.3, 6.5], "range": [2.7, 2.2, 1.9], "range_without_RPBE": [1.8, 1.5, 1.3]}}}, "in_rev-vdW-DF2": {"apart": {"Ni(CH3N(CH3)CH2C(CH3)O)*": "Ni to 1 Ni and 3 Si; C to 1 Si; O to 1 Si", "Ni*": "Ni to 3 Ni and 3 Si", "CH3N(CH3)CH2C(CH3)O*": "C to 1 Si; O to 1 Si; N to 1 Si"}, "along_the_path": {"before": {"eV_against_the_top_on_the_structures_mesh": -0.31, "parting_Ni1–N11_Å": 2.15, "bonded": "Ni to 2 Ni and 3 Si; C to 1 Si; O to 1 Si"}, "top": {"eV_against_the_top_on_the_structures_mesh": 0.0, "parting_Ni1–N11_Å": 3.01, "bonded": "Ni to 2 Ni and 3 Si; C to 1 Si; O to 1 Si"}, "after": {"eV_against_the_top_on_the_structures_mesh": -0.03, "parting_Ni1–N11_Å": 3.13, "bonded": "Ni to 3 Ni and 3 Si; C to 1 Si; O to 1 Si"}}, "at_the_top": {"bonds_to_the_slab_Å": {"Ni1–Si(s)": [2.19, 2.25, 2.26], "Ni1–Ni(s)": [2.46, 2.64], "C6–Si(s)": [2.0], "O7–Si(s)": [1.68]}, "own_bonds_Å": {"C2–C6": 1.53, "C6–O7": 1.44, "C6–C8": 1.56, "C8–N11": 1.47, "N11–C12": 1.46, "N11–C16": 1.47}, "bader_charge_e": -1.61, "bader_charges_e": {"Ni1": -0.28, "C2": 0.01, "C6": -0.06, "O7": -1.32, "C8": 0.32, "N11": -0.94, "C12": 0.32, "C16": 0.29}, "work_function_eV": {"clean": 4.92, "with_it": 4.21}, "d_band_centre_of_the_bonded_atoms_when_clean_eV": -2.1, "largest_move_of_a_slab_atom_Å": 0.26, "wavenumbers_cm-1": "19i 74 89 141 151 160 181 208 219 224 237 245 260 298 338 376 404 431 487 540 645 820 849 904 925 1007 1009 1025 1070 1074 1103 1140 1157 1233 1289 1337 1346 1379 1399 1403 1411 1412 1421 1430 1436 1456 2796 2829 2848 2884 2942 2946 2951 2953 2999 3007 3077", "structure_Å": "Ni1 0.00 0.00 0.45; C2 1.76 5.18 2.48; H3 2.26 4.73 3.36; H4 2.54 5.70 1.89; H5 1.04 5.94 2.83; C6 1.04 4.09 1.69; O7 1.94 3.01 1.41; C8 -0.13 3.59 2.58; H9 -1.03 4.19 2.33; H10 0.12 3.81 3.64; N11 -0.50 2.17 2.47; C12 -1.84 1.98 3.03; H13 -2.13 0.92 2.92; H14 -1.87 2.25 4.10; H15 -2.57 2.59 2.48; C16 0.43 1.30 3.21; H17 0.12 0.25 3.07; H18 0.41 1.53 4.29; H19 1.45 1.42 2.84; Ni(s) 1.27 0.99 -1.41; Si(s) -0.75 1.88 -0.54; Si(s) -1.15 -1.76 -0.17; Ni(s) -2.54 0.17 -0.26; Si(s) 2.11 -0.73 0.10; Si(s) 0.45 4.79 -0.09; Si(s) 2.36 2.61 -0.16"}}, "run_times": ["a search for a fragment's poses with the learned potential PET-MAD (109 atoms): 1,066 s on 16 vCPUs (AMD EPYC).", "a search for a step's saddles with the learned potential PET-MAD (109 atoms): 1,317 s on 16 vCPUs (AMD EPYC).", "rev-vdW-DF2 search for a saddle and its ends in our DFT code, with the learned potential PET-MAD choosing the steps (109 atoms): 531 s on 16 vCPUs (AMD EPYC).", "rev-vdW-DF2 relaxation of a slab in our DFT code (90 atoms): 40 s on 16 vCPUs (AMD EPYC).", "rev-vdW-DF2 single point on a slab in our DFT code, with a search for lower electronic states, 3 runs (90 to 109 atoms): 27 to 271 s each on 16 vCPUs (AMD EPYC).", "r²SCAN+rVV10 single point on a slab in our DFT code, with a search for lower electronic states, 2 runs (90 to 109 atoms): 126 to 455 s each on 16 vCPUs (AMD EPYC, Intel Xeon).", "optB88-vdW single point on a slab in our DFT code, with a search for lower electronic states, 2 runs (90 to 109 atoms): 44 to 51 s each on 16 vCPUs (AMD EPYC).", "RPBE single point on a slab in our DFT code, with a search for lower electronic states, 2 runs (90 to 109 atoms): 29 to 48 s each on 16 vCPUs (AMD EPYC).", "searches for saddles and their ends with a learned potential, and not DFT (109 atoms): 11 s on one shared H100.", "rev-vdW-DF2 force constants of an adsorbate by finite differences in our DFT code, 4 runs (109 atoms): 479 to 568 s each on 16 vCPUs (AMD EPYC)."]}